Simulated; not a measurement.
{"formula": "ScNiBi", "space_group": "F-43m", "property": "refractive index and optical absorption", "method": {"name": "r²SCAN with spin–orbit coupling, by independent particles, with the shift that would give HSE06's gap without the coupling, and without excitons, local fields or phonons", "program": "dft", "known_error": "In our tests it missed 15 measured gaps of compounds of Tl, Pb or Bi by 0.4 eV on average, mostly too low, and eight refractive indices were 4% too high."}, "notes": ["Each transition is smeared by 0.1 eV, which limits how well an onset is placed.", "The onsets share the error of HSE06's gap. In our tests on eight compounds of Cr, Fe, Co or Ni without moments, HSE06's gap was always wider than the measured one, by 0.5 to 2.3 eV, about as much as it lay above plain r²SCAN's.", "The remaining notes are on the crystal's structure and ground state.", "Without spin–orbit coupling, the gap in r²SCAN of a compound of Pb, Bi or Po can be far wider than the real one, as it is in PbTe and Bi₂Te₃."], "caution": "Some of these results are doubtful; see the notes after them.", "values": {"refractive_index_at_long_wavelengths": 4.33, "electronic_permittivity": 18.8, "refractive_index_at_589_nm": 4.77, "abbe_number": null, "onset_of_direct_absorption_at_1_per_μm_eV": 1.03, "onset_above_band_gap_eV": 0.82, "onset_of_direct_absorption_at_10_per_μm_eV": 1.29, "direct_absorption_at_589_nm_per_μm": 44, "efficiency_of_an_ideal_solar_cell_0.5_μm_thick_by_direct_absorption_percent": 0.9}, "structure": {"cell": {"a": 6.21}, "sites": [["Sc", "4a", 0, 0, 0], ["Ni", "4c", 0.25, 0.25, 0.25], ["Bi", "4b", 0.5, 0.5, 0.5]], "relaxed_in": "r²SCAN", "starting_structure": "a calculated one from the Materials Project"}, "ground_state": {"method": "r²SCAN", "program": "dft", "energy_above_hull_meV_per_atom": 0, "magnetic_order": "none"}, "notes_on_the_results": {"notes": ["Every transition is moved up by 0.17 eV, which without the coupling would make the least direct gap 1.30 eV, as in HSE06. The coupling narrows r²SCAN's least direct gap by 0.27 eV, to 0.85 eV, which the shift makes 1.03 eV. It narrows r²SCAN's band gap by 0.05 eV, and the same change turns the 0.26 eV in HSE06 into 0.21 eV.", "Up to 8 eV, the mean ε₂, smoothed, has a peak of 21 at 2.3 eV.", "Light of 589 nm lies above the direct gap, so the index there is the real part of a complex one, which we haven't tested and which can change fast with the wavelength. The index doesn't rise from 656 nm to 486, where it is 4.92 and 4.01, so it has no Abbe number.", "Sunlight (AM1.5G) offers 69.0 mA/cm² above the band gap of 0.21 eV, of which a film 500 nm thick on a mirror, with no reflection at its front, absorbs 46.4. With only the radiative loss of a perfect absorber with that gap, a film's efficiency would be 0.9%. That counts only direct absorption. With so indirect a gap a real film also absorbs with a phonon's help, as silicon does, and could be far more efficient.", "Without the coupling, by the same functional and shift, absorption would reach 1 per μm at 1.30 eV, which is 1.04 eV above its band gap of 0.26 eV; at 589 nm the absorption would be 43 per μm and the index 4.86; a film's efficiency would be 1.4%."]}, "run_times": {"this_property": ["r²SCAN single point (3 atoms, 6×6×6 k-mesh): 2 s on 4 vCPUs (AMD EPYC).", "HSE06 single point with band energies (3 atoms, 6×6×6 k-mesh, bands at 1 k-point): 16 s on 16 vCPUs (AMD EPYC).", "r²SCAN+SOC single point with band energies (3 atoms, 6×6×6 k-mesh, with a search for the band edges): 12 s on 4 vCPUs (AMD EPYC).", "r²SCAN+SOC ground state and band symmetries (3 atoms, 6×6×6 k-mesh): 9 s on 16 vCPUs (AMD EPYC).", "r²SCAN+SOC single point with independent-particle optics (3 atoms, 9×9×9 k-mesh, 27×27×27 k-mesh for the optics, 46 empty bands): 73 s on 16 vCPUs (AMD EPYC).", "r²SCAN single point with independent-particle optics, 2 runs (3 atoms, 23 empty bands): 9 s (8×8×8 k-mesh) and 40 s (9×9×9 k-mesh, 27×27×27 k-mesh for the optics) on 4 vCPUs (AMD EPYC).", "Together these used 30 vCPU-minutes."]}}